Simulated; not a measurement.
{"formula": "GdRu2B2", "space_group": "Fddd", "property": "Mössbauer parameters", "of": {"nucleus": "155Gd"}, "method": {"name": "r²SCAN", "program": "dft", "known_error": "In our tests its isomer shifts missed 17 measured ones by 0.02 mm/s on average, of a range of 0.7."}, "notes": ["The parameters are for atoms at rest. Velocities are for the γ ray of 86.5 keV. The coupling is eQVzz, for the ground level's tabulated quadrupole moment Q of +1270 mb (Stone, IAEA, INDC(NDS)-0833, 2021).", "The isomer shift is against a source in SmPd₃, from the density at the nucleus by a straight line that is fitted to the measured shifts of 17 sites. Thirteen of those sites are in closely related silicides, and none is in an oxide. In our tests on three metals, Vzz was 0.4 to 1.6 times the measured one.", "Spin–orbit coupling is left out, which can move the gradients at and beside Gd. In our tests it moved some heavy elements' by next to nothing, and Bi's in Bi₂Se₃ by over half.", "The gradients are those of the magnetic state, whose order, uneven filling of the orbitals or slight distortion can give a site a gradient or an asymmetry that the structure's symmetry forbids.", "The remaining notes are on the crystal's structure and ground state.", "r²SCAN can choose the wrong magnetic order in a metal."], "caution": "The crystal's structure or ground state is in some doubt; see the notes after the results.", "values": {"sites": {"Gd": {"isomer_shift_mm_per_s": 0.43, "quadrupole_coupling_mm_per_s": -3.96, "Vzz_1e21_V_per_m2": -9.0, "asymmetry": 0.53, "Vzz_axis": "along b (towards a neighbouring B)"}}}, "structure": {"origin_choice": 2, "cell": {"a": 6.58, "b": 8.953, "c": 9.785}, "sites": [["Gd", "8a", 0.125, 0.125, 0.125], ["Ru", "16g", 0.125, 0.125, 0.487], ["B", "16f", 0.125, 0.4382, 0.125]], "relaxed_in": "r²SCAN", "starting_structure": "a calculated one from the Materials Project"}, "ground_state": {"method": "r²SCAN", "program": "dft", "energy_above_hull_meV_per_atom": 0, "magnetic_order": "ferromagnetic", "kind_of_order_is_decided_in_this_method": false}, "notes_on_the_results": {"notes": ["No hyperfine field is given, since in our tests at Eu and Gd its contact part was 3 to 8 times the whole measured field.", "The remaining notes are on the crystal's structure and ground state.", "The magnetic order is undecided, since the lowest states are too close to rank with confidence."]}, "run_times": {"this_property": ["r²SCAN single point with electric field gradients, 2 runs (10 atoms, spin-polarised): 57 s (1,372 k-points) and 92 s (2,916 k-points) on 16 vCPUs (AMD EPYC)."]}}